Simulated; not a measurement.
{"material": "amorphous SiO₂/largely crystalline HfO₂ with an oxide layer of 50% Sr and 50% Zr, at 10.9×10¹⁴ cations/cm²", "family": "thinner and thicker dipole layers between amorphous silica and largely crystalline hafnia", "design": {"dopant": "Zr", "codopant": "Sr", "share": 50, "cations": 12}, "added_cations_1e14_per_cm2": {"Sr": 5.44, "Zr": 5.44}, "method": "Learned potentials made this structure. NEP89 quenched the two films, and PET-MAD relaxed them, and then, with every mass set to 25 u, melted the middle of the stack at 5000 K, held it at 3200 K for 4.5 ps, cooled it to 1400 K in 9 ps and then to 100 K, and relaxed it. r²SCAN at 500 eV (PAW, Γ point, dipole correction) then relaxed it for up to 12 steps, towards 0.12 eV/Å. Atoms tagged 0 stayed where the potentials put them, and those tagged 2 moved as one body. The undoped stacks' and crystalline oxides' values were calculated beforehand in the DFT code, with the same PAW files. A threshold shift is the vacuum step of a blank, which is the same stack with a layer of HfO₂, less this stack's. The blank's layer has as many cations as this one. What HSE06 adds to the blank is taken from a blank with eight. No cell was tested for whether bonds still join the silica to the hafnia.", "check_against_measurements": "At this dose the method failed its check. With La, Al and Y, mean shifts from the blank were 0.37 V off, where predicting no shift gives 0.29, though the three came out in the measured order. From the stack with no layer, which wasn't the check's zero, they were 0.20 V off. The measured values were interpolated or scaled from other doses, and the other elements and quantities are unchecked at this one. Measured with Sr alone, in other stacks: the most negative of five caps of unknown dose (Kirsch et al., Applied Physics Letters, 2008), whose shifts were 0.25 to 0.6 V in size (Sivasubramani et al., VLSI Symposium 2007). No measured shift was compared for Zr.", "limits": "There is no silicon channel, gate metal or fixed charge, and the layer was put at the interface by hand. The potentials have no explicit long-range electrostatics. PET-MAD's energies favour large dipoles more than r²SCAN's do, so it probably exaggerates differences between layers. The slab's free faces can set its gap. The melt's height is fixed by an assumed volume for each oxide, which the added thickness mostly repeats.", "note": "This is one small glass. Its step scatters from glass to glass by 0.6 to 1.2 V, depending on the layer, so only the mean of many is a prediction. A state's shares are as the DFT code divides it among the atoms, and another division would give other shares.", "zero_of_the_shifts": "The blank only adds HfO₂ to HfO₂, which should shift nothing, yet its vacuum step lies 0.41 ± 0.05 V from that of the stack with no layer, for an unknown cause. So the zero of these shifts is unsure by about that much, and those from the blank were mostly more negative than the measured ones.", "threshold_shift_of_all_cells_V": {"mean": -0.906, "standard_error": 0.074, "cells": 127, "mean_from_the_stack_with_no_layer": -0.501}, "r2SCAN": {"vacuum_step_hafnia_less_silica_eV": -1.5, "slab_gap_eV": 3.907, "highest_filled_state_shares": {"O": 0.93, "Si": 0.01, "Hf": 0.01, "Zr": 0.03, "Sr": 0.02}, "lowest_empty_state_shares": {"O": 0.41, "Si": 0.0, "Hf": 0.52, "Zr": 0.06, "Sr": 0.01}, "threshold_shift_V": -0.629, "largest_force_left_eV_per_angstrom": 0.678, "dopants": {"Sr": {"effective_coordination_number": 5.19, "oxygen_bond_angstrom": 2.5, "share_of_its_oxygens_on_Si": 0.48, "share_of_its_oxygens_on_Hf": 0.44}, "Zr": {"effective_coordination_number": 5.36, "oxygen_bond_angstrom": 2.081, "share_of_its_oxygens_on_Si": 0.28, "share_of_its_oxygens_on_Hf": 0.59}}, "Si_O_Si_bridges": 42, "oxygens_on_one_Si": 12, "O_O_bonds": 0}, "structure_from_the_learned_potentials": {"cell_angstrom": [10.5, 10.5, 30.0], "elements": "O Si O O O O O O O O O O O Si Si Si O O Si Si O O O O Si Si O Si Si O Si O Si O O O O Si O Si Si O O O Si O O O O O Si O O O O O O O Si O Si O Si O O Si Si Si Si O O O O Hf O O O Hf O O O Hf O O Hf O O Hf Hf O O Hf O O O O Hf O O O O Hf Hf O Hf O Hf Hf O Hf O O O Hf O O Hf O O Hf O O O Hf Hf O Hf O O O O Hf Hf O O Hf O O O O O Hf O O O Zr Zr O Sr Sr O O Sr Sr O O O O O Sr Zr Sr Zr O O O O Zr O O O O Zr O", "tags": "100110001110111100110010000011100110110001111101011010011110000111001100121121222111221122211111122121222221211212221121221121112212211221112221111111111111111111111111111111", "positions_angstrom": [[7.47, 8.39, 11.508], [8.002, 7.991, 5.891], [7.133, 3.147, 7.262], [7.887, 6.611, 9.353], [8.122, 5.463, 12.657], [8.863, 3.274, 5.354], [6.727, 7.056, 5.504], [1.797, 2.548, 8.341], [9.892, 7.509, 12.085], [3.693, 4.479, 13.085], [3.06, 8.047, 9.71], [3.029, 1.208, 6.427], [9.448, 9.961, 12.336], [5.971, 8.812, 11.889], [0.302, 3.769, 11.613], [9.513, 6.108, 12.843], [7.755, 9.486, 5.229], [6.931, 1.698, 5.005], [3.32, 4.187, 11.541], [0.31, 7.453, 15.191], [6.109, 5.636, 7.637], [7.339, 0.576, 7.365], [10.349, 3.651, 10.057], [2.779, 5.827, 8.242], [5.842, 5.8, 6.05], [6.678, 1.872, 8.132], [9.803, 2.257, 7.81], [6.895, 0.259, 5.807], [3.966, 9.411, 9.554], [9.692, 6.489, 14.466], [0.104, 2.22, 14.15], [10.271, 7.116, 8.022], [10.006, 3.238, 6.491], [10.218, 7.586, 16.692], [3.43, 1.531, 12.934], [5.298, 10.439, 5.809], [6.693, 4.507, 10.007], [6.081, 3.189, 10.706], [10.113, 4.796, 6.937], [2.876, 5.554, 6.643], [8.895, 7.682, 8.68], [6.753, 2.013, 9.746], [4.417, 3.406, 10.634], [5.284, 9.189, 10.468], [9.019, 8.675, 11.393], [0.836, 0.838, 13.538], [8.03, 8.326, 7.475], [2.957, 5.654, 10.868], [1.516, 6.285, 6.058], [0.298, 5.233, 12.279], [0.359, 9.822, 13.161], [4.183, 9.732, 7.974], [6.456, 3.043, 12.223], [0.881, 2.665, 5.842], [4.234, 6.1, 5.919], [9.357, 8.755, 9.814], [1.76, 6.832, 15.107], [3.245, 0.192, 10.174], [3.483, 6.487, 9.552], [3.01, 3.944, 6.449], [10.464, 6.344, 6.598], [6.355, 4.455, 5.235], [4.367, 0.51, 7.012], [1.914, 3.279, 11.534], [0.56, 1.216, 10.204], [6.48, 5.838, 9.177], [2.219, 2.569, 6.761], [7.271, 3.165, 5.649], [0.343, 2.371, 9.104], [5.1, 6.522, 9.708], [9.401, 7.14, 5.592], [5.075, 1.674, 7.915], [7.377, 9.976, 21.037], [9.148, 10.069, 24.567], [3.842, 9.933, 21.05], [0.406, 7.236, 21.383], [5.648, 8.605, 23.174], [9.187, 5.8, 20.879], [2.148, 0.828, 22.987], [2.149, 3.353, 23.175], [7.399, 0.862, 24.943], [7.426, 8.447, 19.665], [6.049, 10.021, 12.969], [9.336, 4.41, 19.244], [7.397, 7.486, 23.464], [3.897, 6.113, 24.935], [9.212, 7.197, 19.447], [3.88, 8.337, 19.561], [2.149, 10.07, 24.568], [3.9, 8.921, 24.995], [9.146, 0.822, 22.984], [5.535, 0.577, 20.688], [9.356, 1.858, 19.259], [7.541, 4.634, 21.065], [5.756, 6.904, 19.364], [7.303, 1.962, 20.944], [5.421, 1.919, 16.749], [3.899, 0.863, 24.939], [2.149, 8.603, 23.176], [7.467, 8.505, 17.649], [5.649, 6.079, 22.982], [2.136, 5.792, 20.903], [3.898, 2.238, 23.468], [9.148, 3.348, 23.179], [5.648, 4.822, 24.564], [7.395, 3.672, 24.994], [3.897, 7.489, 23.465], [3.81, 3.273, 19.435], [7.397, 8.92, 24.99], [8.089, 7.253, 16.337], [5.585, 9.485, 19.348], [0.4, 3.67, 24.994], [4.94, 1.615, 18.86], [5.649, 10.071, 24.567], [9.15, 8.6, 23.176], [0.396, 6.111, 24.944], [9.125, 0.564, 20.818], [2.139, 9.572, 19.132], [9.152, 6.072, 22.983], [2.186, 0.549, 20.82], [2.143, 6.077, 22.985], [3.899, 3.672, 24.993], [2.009, 4.419, 19.245], [0.365, 8.451, 19.749], [0.398, 7.483, 23.469], [0.42, 4.671, 21.235], [7.648, 3.26, 19.329], [1.59, 9.465, 12.173], [0.399, 8.919, 24.995], [7.398, 6.114, 24.935], [5.366, 3.082, 15.078], [2.148, 4.821, 24.567], [7.397, 2.235, 23.469], [0.385, 1.938, 21.377], [3.931, 1.994, 21.248], [0.399, 2.234, 23.468], [5.648, 3.355, 23.173], [9.207, 9.692, 19.258], [7.406, 7.174, 21.34], [0.43, 9.944, 21.103], [5.651, 0.829, 22.986], [9.148, 4.82, 24.567], [0.396, 0.86, 24.939], [6.134, 0.299, 15.857], [5.983, 6.906, 15.625], [3.4, 2.694, 14.46], [0.426, 3.181, 19.797], [5.768, 4.174, 19.366], [8.484, 0.266, 16.934], [7.366, 1.433, 13.594], [1.923, 7.079, 19.365], [5.319, 7.625, 12.793], [2.619, 9.808, 16.554], [6.066, 5.173, 13.618], [4.118, 4.377, 17.468], [1.344, 3.086, 14.71], [3.842, 7.199, 21.262], [7.22, 2.364, 17.577], [7.377, 5.598, 17.32], [2.05, 5.815, 17.266], [5.434, 5.972, 17.493], [2.906, 7.454, 13.072], [2.109, 0.904, 11.53], [2.081, 1.921, 19.33], [3.927, 7.508, 17.657], [9.395, 1.728, 15.054], [0.368, 8.975, 14.536], [5.77, 8.937, 14.777], [3.87, 4.668, 20.968], [3.474, 1.528, 16.123], [7.859, 8.731, 15.027], [3.837, 8.952, 14.832], [5.763, 5.609, 20.932], [10.037, 2.815, 12.695]]}, "structure_after_r2SCAN": {"cell_angstrom": [10.5, 10.5, 30.0], "elements": "O Si O O O O O O O O O O O Si Si Si O O Si Si O O O O Si Si O Si Si O Si O Si O O O O Si O Si Si O O O Si O O O O O Si O O O O O O O Si O Si O Si O O Si Si Si Si O O O O Hf O O O Hf O O O Hf O O Hf O O Hf Hf O O Hf O O O O Hf O O O O Hf Hf O Hf O Hf Hf O Hf O O O Hf O O Hf O O Hf O O O Hf Hf O Hf O O O O Hf Hf O O Hf O O O O O Hf O O O Zr Zr O Sr Sr O O Sr Sr O O O O O Sr Zr Sr Zr O O O O Zr O O O O Zr O", "tags": "100110001110111100110010000011100110110001111101011010011110000111001100121121222111221122211111122121222221211212221121221121112212211221112221111111111111111111111111111111", "positions_angstrom": [[7.419, 8.201, 11.356], [8.002, 7.991, 5.891], [7.133, 3.147, 7.262], [7.914, 6.567, 9.311], [8.246, 5.337, 12.515], [8.863, 3.274, 5.354], [6.727, 7.056, 5.504], [1.797, 2.548, 8.341], [9.822, 7.59, 12.223], [3.612, 4.506, 13.056], [3.03, 8.05, 9.726], [3.029, 1.208, 6.427], [9.236, 10.038, 12.211], [5.935, 8.667, 11.762], [0.294, 3.863, 11.505], [9.565, 6.07, 12.814], [7.755, 9.486, 5.229], [6.931, 1.698, 5.005], [3.286, 4.173, 11.512], [-0.122, 7.681, 15.072], [6.109, 5.636, 7.637], [7.339, 0.576, 7.365], [10.334, 3.723, 9.96], [2.779, 5.827, 8.242], [5.842, 5.8, 6.05], [6.678, 1.872, 8.132], [9.803, 2.257, 7.81], [6.895, 0.259, 5.807], [3.92, 9.426, 9.551], [9.85, 6.228, 14.457], [-0.082, 2.372, 14.074], [10.271, 7.116, 8.022], [10.006, 3.238, 6.491], [9.809, 7.655, 16.609], [3.195, 1.715, 12.96], [5.298, 10.439, 5.809], [6.623, 4.531, 10.025], [6.02, 3.175, 10.649], [10.113, 4.796, 6.937], [2.876, 5.554, 6.643], [8.895, 7.682, 8.68], [6.757, 2.015, 9.732], [4.363, 3.376, 10.587], [5.29, 9.218, 10.378], [8.931, 8.648, 11.377], [0.619, 0.958, 13.508], [8.03, 8.326, 7.475], [2.98, 5.647, 10.829], [1.516, 6.285, 6.058], [0.392, 5.345, 12.139], [0.087, 9.966, 13.134], [4.183, 9.732, 7.974], [6.384, 3.015, 12.154], [0.881, 2.665, 5.842], [4.234, 6.1, 5.919], [9.375, 8.72, 9.826], [1.459, 7.453, 15.014], [3.17, 0.148, 10.246], [3.49, 6.501, 9.536], [3.01, 3.944, 6.449], [10.464, 6.344, 6.598], [6.355, 4.455, 5.235], [4.367, 0.51, 7.012], [1.871, 3.316, 11.423], [0.505, 1.262, 10.22], [6.478, 5.851, 9.166], [2.219, 2.569, 6.761], [7.271, 3.165, 5.649], [0.337, 2.392, 9.095], [5.107, 6.585, 9.654], [9.401, 7.14, 5.592], [5.075, 1.674, 7.915], [6.712, 9.691, 20.452], [8.514, 9.758, 23.918], [3.211, 9.608, 20.456], [-0.318, 6.921, 20.654], [5.014, 8.294, 22.524], [8.546, 5.517, 20.204], [1.514, 0.517, 22.338], [1.515, 3.043, 22.526], [6.765, 0.552, 24.294], [6.71, 8.179, 19.072], [6.097, 9.794, 12.899], [8.749, 4.081, 18.671], [6.763, 7.176, 22.814], [3.262, 5.802, 24.285], [8.466, 6.806, 18.599], [3.244, 7.98, 18.946], [1.514, 9.76, 23.919], [3.265, 8.61, 24.345], [8.512, 0.512, 22.335], [4.92, 0.237, 20.131], [8.804, 1.52, 18.681], [6.864, 4.384, 20.399], [5.14, 6.626, 18.809], [6.748, 1.699, 20.406], [5.218, 1.375, 16.317], [3.264, 0.552, 24.289], [1.514, 8.293, 22.527], [6.721, 8.22, 17.036], [5.015, 5.769, 22.333], [1.506, 5.451, 20.24], [3.264, 1.927, 22.818], [8.514, 3.038, 22.529], [5.014, 4.511, 23.914], [6.761, 3.362, 24.344], [3.263, 7.178, 22.816], [3.202, 2.847, 18.916], [6.763, 8.61, 24.341], [7.796, 6.769, 16.349], [4.918, 9.194, 18.731], [-0.235, 3.359, 24.344], [4.566, 1.326, 18.384], [5.015, 9.761, 23.918], [8.516, 8.289, 22.526], [-0.239, 5.8, 24.294], [8.512, 0.242, 20.223], [1.526, 9.225, 18.524], [8.518, 5.762, 22.333], [1.526, 0.162, 20.189], [1.508, 5.766, 22.335], [3.265, 3.361, 24.344], [1.475, 4.054, 18.558], [-0.273, 8.096, 18.965], [-0.236, 7.172, 22.819], [-0.184, 4.348, 20.585], [7.016, 3.007, 18.77], [1.407, 9.511, 12.322], [-0.235, 8.609, 24.346], [6.764, 5.803, 24.286], [5.292, 2.682, 14.834], [1.514, 4.51, 23.917], [6.763, 1.925, 22.82], [-0.203, 1.604, 20.744], [3.295, 1.692, 20.607], [-0.236, 1.924, 22.818], [5.014, 3.044, 22.524], [8.502, 9.339, 18.705], [6.841, 6.899, 20.705], [-0.207, 9.589, 20.39], [5.017, 0.518, 22.337], [8.514, 4.509, 23.918], [-0.238, 0.55, 24.29], [6.241, -0.066, 15.484], [5.556, 6.504, 15.282], [3.261, 2.87, 14.59], [-0.152, 2.86, 19.167], [5.027, 3.903, 18.634], [8.41, 0.129, 16.571], [7.177, 1.349, 13.432], [1.288, 6.708, 18.71], [5.211, 7.454, 12.549], [2.315, 9.586, 16.077], [6.1, 5.15, 13.307], [3.463, 4.237, 16.304], [1.086, 3.262, 14.754], [3.212, 6.833, 20.638], [6.913, 2.086, 17.06], [6.836, 5.117, 16.983], [1.375, 5.444, 16.452], [4.828, 5.647, 16.879], [2.761, 7.431, 12.904], [2.033, 0.94, 11.592], [1.492, 1.529, 18.693], [3.357, 7.168, 17.115], [9.169, 1.869, 14.92], [-0.287, 9.263, 14.572], [5.765, 8.573, 14.64], [3.222, 4.298, 20.374], [3.22, 1.325, 15.89], [7.772, 7.778, 14.638], [3.86, 8.818, 14.58], [5.062, 5.306, 20.295], [9.987, 2.968, 12.591]]}, "run_times": ["melt and quench of 2 cells with the learned potential PET-MAD, 64 runs (174 atoms): 2,868 to 5,263 s each on 4 vCPUs (AMD EPYC, Intel Xeon).", "r²SCAN relaxation, 127 runs (174 atoms): 126 to 1,047 s each on 16 vCPUs (AMD EPYC, Intel Xeon).", "HSE06 single point, 4 runs (174 atoms): 421 to 773 s each on 16 vCPUs (AMD EPYC)."]}